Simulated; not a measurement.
{"formula": "Zn4B6O12S", "space_group": "I-43m", "property": "phonon spectrum", "method": {"name": "harmonic phonons by finite displacements in r²SCAN", "program": "The DFT code for the forces and phonopy 4.13 for the interpolation, with our own scripts for the force constants and sums", "known_error": "In our tests of r²SCAN on insulators without moments, the highest optical frequency at Γ, without any longitudinal shift, was typically 1.3% from the measured one (91 crystals) and the entropy at 298 K 1.2% (62), with nine in ten within about 6 and 4%, but one soft polar mode was 30% too low."}, "notes": ["The force constants are from frozen waves at 3 distinct wavevectors, on a superlattice that is at least 13 Å across.", "The LO–TO splitting is from Born charges and ε∞ found by perturbation theory with r²SCAN.", "The optical frequencies at Γ are without the shift of the longitudinal modes.", "The sums over the modes are given whether or not the crystal survives to each temperature, and leave out anharmonicity and thermal expansion.", "An instability between the calculated wavevectors could be missed, as could a weak one to a uniform strain.", "The Debye temperature is that of a Debye spectrum with the same mean frequency, and can lie far from the usual one, which rests on the sound waves.", "The dispersion's lines are in the reciprocal axes of the conventional cell, and run from Γ up to the wave that doubles the primitive cell. A point with * is interpolated, which is least sure for the lowest branches, and can make a real mode imaginary. At ζ = 0 the longitudinal modes have their shift for that direction.", "The remaining notes are on the crystal's structure and ground state.", "The gap in r²SCAN is typically 20 to 30% too narrow, by our tests."], "values": {"has_imaginary_modes": false, "highest_frequency_cm-1": 1160, "optical_frequencies_at_gamma_cm-1": [144, 144, 144, 146, 146, 146, 186, 186, 186, 186, 186, 217, 275, 275, 275, 293, 293, 293, 349, 349, 349, 397, 408, 408, 419, 451, 451, 451, 457, 457, 457, 635, 635, 635, 665, 665, 665, 706, 706, 706, 706, 711, 711, 790, 790, 790, 821, 821, 861, 883, 883, 883, 897, 897, 897, 1013, 1013, 1013, 1049, 1049, 1049, 1072, 1072, 1072, 1078, 1078], "highest_longitudinal_frequency_at_gamma_cm-1": 1150, "frequencies_at_zone_boundary_cm-1": {"N": [101, 103, 112, 123, 145, 148, 155, 157, 172, 173, 188, 190, 213, 215, 230, 241, 260, 264, 273, 323, 332, 347, 348, 352, 358, 380, 388, 407, 419, 477, 495, 510, 520, 527, 544, 555, 578, 595, 664, 679, 695, 695, 700, 722, 726, 737, 784, 791, 853, 868, 870, 875, 875, 890, 891, 897, 904, 969, 971, 978, 1002, 1037, 1050, 1066, 1068, 1080, 1087, 1101, 1160], "H": [108, 108, 108, 144, 144, 144, 160, 160, 160, 196, 196, 211, 211, 211, 243, 250, 250, 250, 334, 334, 348, 348, 348, 354, 354, 354, 451, 451, 451, 453, 453, 453, 462, 575, 575, 575, 584, 584, 584, 612, 612, 676, 676, 763, 763, 763, 784, 873, 873, 873, 890, 890, 890, 890, 890, 890, 945, 945, 945, 990, 1000, 1000, 1000, 1009, 1066, 1066, 1147, 1147, 1147]}, "dispersion_cm-1": {"(ζ, 0, 0)": {"ζ = 0": [0, 0, 0, 144, 144, 144, 146, 146, 146, 186, 186, 186, 186, 211, 217, 275, 275, 283, 293, 293, 293, 349, 349, 356, 397, 408, 408, 419, 451, 451, 451, 457, 457, 458, 635, 635, 638, 665, 665, 665, 706, 706, 706, 711, 711, 724, 790, 790, 790, 821, 821, 861, 883, 883, 897, 897, 897, 986, 1013, 1013, 1017, 1049, 1049, 1072, 1072, 1072, 1078, 1078, 1150], "ζ = 1/2*": [92, 92, 123, 137, 137, 147, 155, 155, 158, 182, 185, 196, 196, 206, 244, 245, 256, 256, 294, 326, 326, 349, 349, 351, 360, 379, 417, 417, 423, 445, 471, 509, 509, 513, 557, 557, 598, 644, 644, 657, 662, 689, 698, 738, 738, 752, 755, 841, 841, 864, 868, 874, 875, 875, 895, 895, 906, 973, 973, 1002, 1010, 1029, 1029, 1035, 1061, 1077, 1116, 1116, 1153], "ζ = 1": [108, 108, 108, 144, 144, 144, 160, 160, 160, 196, 196, 211, 211, 211, 243, 250, 250, 250, 334, 334, 348, 348, 348, 354, 354, 354, 451, 451, 451, 453, 453, 453, 462, 575, 575, 575, 584, 584, 584, 612, 612, 676, 676, 763, 763, 763, 784, 873, 873, 873, 890, 890, 890, 890, 890, 890, 945, 945, 945, 990, 1000, 1000, 1000, 1009, 1066, 1066, 1147, 1147, 1147]}, "(ζ, ζ, 0)": {"ζ = 0": [0, 0, 0, 144, 144, 144, 146, 146, 146, 186, 186, 186, 186, 211, 217, 275, 275, 283, 293, 293, 293, 349, 349, 356, 397, 408, 408, 419, 451, 451, 451, 457, 457, 458, 635, 635, 638, 665, 665, 665, 706, 706, 706, 711, 711, 724, 790, 790, 790, 821, 821, 861, 883, 883, 897, 897, 897, 986, 1013, 1013, 1017, 1049, 1049, 1072, 1072, 1072, 1078, 1078, 1150], "ζ = 1/4*": [66, 69, 121, 134, 136, 142, 150, 151, 152, 179, 183, 188, 194, 203, 236, 258, 261, 271, 286, 310, 314, 346, 349, 355, 379, 388, 403, 417, 430, 440, 476, 481, 494, 496, 583, 589, 616, 636, 669, 681, 696, 697, 705, 722, 725, 727, 779, 790, 820, 849, 859, 864, 877, 879, 895, 896, 901, 982, 995, 996, 1013, 1024, 1056, 1066, 1074, 1079, 1085, 1091, 1154], "ζ = 1/2": [101, 103, 112, 123, 145, 148, 155, 157, 172, 173, 188, 190, 213, 215, 230, 241, 260, 264, 273, 323, 332, 347, 348, 352, 358, 380, 388, 407, 419, 477, 495, 510, 520, 527, 544, 555, 578, 595, 664, 679, 695, 695, 700, 722, 726, 737, 784, 791, 853, 868, 870, 875, 875, 890, 891, 897, 904, 969, 971, 978, 1002, 1037, 1050, 1066, 1068, 1080, 1087, 1101, 1160]}, "(ζ, ζ, ζ)": {"ζ = 0": [0, 0, 0, 144, 144, 144, 146, 146, 146, 186, 186, 186, 186, 211, 217, 275, 275, 283, 293, 293, 293, 349, 349, 356, 397, 408, 408, 419, 451, 451, 451, 457, 457, 458, 635, 635, 638, 665, 665, 665, 706, 706, 706, 711, 711, 724, 790, 790, 790, 821, 821, 861, 883, 883, 897, 897, 897, 986, 1013, 1013, 1017, 1049, 1049, 1072, 1072, 1072, 1078, 1078, 1150], "ζ = 1/2*": [117, 117, 123, 123, 123, 140, 140, 140, 188, 188, 188, 215, 223, 223, 223, 230, 230, 278, 303, 303, 303, 349, 349, 349, 381, 381, 386, 386, 386, 500, 500, 500, 556, 556, 556, 558, 562, 621, 621, 621, 696, 696, 696, 733, 733, 782, 782, 782, 864, 864, 864, 875, 875, 875, 882, 891, 891, 981, 981, 981, 1017, 1017, 1073, 1073, 1073, 1085, 1085, 1085, 1142], "ζ = 1": [108, 108, 108, 144, 144, 144, 160, 160, 160, 196, 196, 211, 211, 211, 243, 250, 250, 250, 334, 334, 348, 348, 348, 354, 354, 354, 451, 451, 451, 453, 453, 453, 462, 575, 575, 575, 584, 584, 584, 612, 612, 676, 676, 763, 763, 763, 784, 873, 873, 873, 890, 890, 890, 890, 890, 890, 945, 945, 945, 990, 1000, 1000, 1000, 1009, 1066, 1066, 1147, 1147, 1147]}}, "density_of_states": {"bin_width_cm-1": 100, "percent_of_modes": [1, 16, 10, 11, 7, 8, 8, 7, 13, 5, 10, 3]}, "mean_frequency_cm-1": 574, "mean_frequency_by_element_cm-1": {"Zn": 193, "B": 836, "O": 592, "S": 305}, "debye_temperature_of_the_mean_frequency_K": 1101, "widest_gap_cm-1": 0, "zero_point_energy_meV_per_atom": 106.7, "vibrational_free_energy_meV_per_atom": {"50 K": 107, "100 K": 106, "200 K": 101, "298 K": 91, "600 K": 32, "1000 K": -95}, "vibrational_entropy_J_per_K_mol_atoms": {"50 K": 0.5, "100 K": 2.5, "200 K": 7.5, "298 K": 12.3, "600 K": 24.7, "1000 K": 36.0}, "isochoric_heat_capacity_J_per_K_mol_atoms": {"50 K": 1.4, "100 K": 4.7, "200 K": 10.0, "298 K": 14.2, "600 K": 20.7, "1000 K": 23.2}, "isochoric_specific_heat_at_298_K_J_per_g_K": 0.592, "mean_on_site_force_constant_N_per_m": {"Zn": 189, "B": 486, "O": 402, "S": 192}, "rms_displacement_along_one_axis_at_298_K_Å": {"Zn": 0.072, "B": 0.061, "O": 0.067, "S": 0.073}, "rms_displacement_along_one_axis_at_0_K_Å": {"Zn": 0.04, "B": 0.048, "O": 0.049, "S": 0.046}}, "structure": {"cell": {"a": 7.622}, "sites": [["Zn", "8c", 0.1711, 0.1711, 0.1711], ["B", "12d", 0.25, 0.5, 0], ["O", "24g", 0.1429, 0.1429, 0.425], ["S", "2a", 0, 0, 0]], "relaxed_in": "r²SCAN", "starting_structure": "a measured one from the Crystallography Open Database"}, "ground_state": {"method": "r²SCAN", "program": "dft", "energy_above_hull_meV_per_atom": 0, "magnetic_order": "none"}, "notes_on_the_results": {"notes": ["The zone's boundary is listed only where a wave doubles the cell. The softest mode there has 62% of its kinetic energy on Zn, 17% on O and 16% on S.", "The spectrum has no gap wider than 6 cm⁻¹."]}, "run_times": {"this_property": ["r²SCAN single point (23 atoms, 4×4×4 k-mesh): 14 s on 4 vCPUs (AMD EPYC).", "r²SCAN single point, 32 runs: from 7 s (23 atoms, 4×4×4 k-mesh) to 21 s (46 atoms, 32 k-points) on 16 vCPUs (AMD EPYC), summing to 7.9 min.", "r²SCAN DFPT permittivity and Born charges with their ground state (23 atoms, 4×4×4 k-mesh, further k-points of its own for the field's response): 9 s on 16 vCPUs (AMD EPYC).", "phonopy, phonon spectrum and thermal properties from given force constants (23 atoms): 5 s on 4 vCPUs (AMD EPYC).", "phonopy, phonon density of states from given force constants (23 atoms): 3 s on 4 vCPUs (AMD EPYC).", "phonopy, phonon dispersion from given force constants (23 atoms): 3 s on 4 vCPUs (AMD EPYC).", "Together these used 2.2 vCPU-hours."]}}